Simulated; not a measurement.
{"formula": "NaCa3PtO6", "space_group": "R-3c", "property": "electric field gradients and quadrupole couplings", "method": {"name": "r²SCAN", "program": "dft", "known_error": "In our tests on 74 crystals, none a known magnet or with a U, 83 quadrupole couplings lay typically 10% from the measured ones, but small ones can be far off, and in four salts with nearly degenerate d orbitals Fe's Mössbauer splittings were mostly 1.6 to 3 times too large."}, "notes": ["The gradients are for atoms at rest. Vzz is the tensor's principal value of largest size. A coupling is the size of eQVzz/h, for the isotope's tabulated quadrupole moment Q (Stone, IAEA, INDC(NDS)-0833, 2021).", "Spin–orbit coupling is left out, which can move the gradients at and beside Pt. In our tests it moved some heavy elements' by next to nothing, and Bi's in Bi₂Se₃ by over half.", "The gradients are those of the magnetic state, whose order, uneven filling of the orbitals or slight distortion can give a site a gradient or an asymmetry that the structure's symmetry forbids. Where it makes a site's atoms differ, the largest is given. An NQR line leaves out the hyperfine field of that order, which would split it.", "The remaining notes are on the crystal's structure and ground state.", "Without a U, r²SCAN can turn an insulating oxide or halide with moments into a metal.", "The magnetic orders were compared without spin–orbit coupling, which is strong on Pt, and can change which is lowest.", "r²SCAN can give a metal moments that are too large, or that the real one lacks, and can choose the wrong order."], "caution": "Some of these results are doubtful; see the notes after them.", "structure": {"cell": {"a": 9.217, "c": 11.158}, "sites": [["Na", "6a", 0, 0, 0.25], ["Ca", "18e", 0.357, 0, 0.25], ["Pt", "6b", 0, 0, 0], ["O", "36f", 0.0323, 0.1922, 0.3992]], "relaxed_in": "r²SCAN", "starting_structure": "a guess, made by putting other elements into another crystal's structure, and relaxing or resizing it with learned potentials"}, "values": {"sites": {"Na": {"Vzz_1e21_V_per_m2": -1.21, "asymmetry": 0.0, "Vzz_axis": "along c", "isotope": "23Na", "quadrupole_coupling_size_MHz": 3.05, "highest_NQR_line_MHz": 1.53}, "Ca": {"Vzz_1e21_V_per_m2": -2.37, "asymmetry": 0.41, "isotope": "43Ca", "quadrupole_coupling_size_MHz": 2.34, "highest_NQR_line_MHz": 0.492}, "Pt": {"Vzz_1e21_V_per_m2": null}, "O": {"Vzz_1e21_V_per_m2": 10.8, "asymmetry": 0.21, "isotope": "17O", "quadrupole_coupling_size_MHz": 6.71, "highest_NQR_line_MHz": 2.0}}}, "ground_state": {"method": "r²SCAN", "program": "dft", "energy_above_hull_meV_per_atom": 0, "magnetic_order": "ferromagnetic"}, "notes_on_the_results": {"notes": ["In 10²¹ V/m², Vzz comes out as −9.48 (asymmetry 0.00) at Pt. That isn't given as a value, since it's what is left of large parts that cancel, on which our codes have disagreed.", "At Ca and O, a coarser mesh of k-points may change the gradient by up to a quarter, or by 0.04 × 10²¹ V/m² where it is small.", "The remaining notes are on the crystal's structure and ground state.", "The Pt ions lie on a symmetry axis and, by a rough count from the net moment, may have their d level partly filled. Uniform strains that split it led to no clearly lower state, but no run started from a Jahn–Teller distortion that alternates from ion to ion. So r²SCAN could have missed a gap that needs such a distortion, or an order of the orbitals or charges.", "The ground state's Fermi level lies about 0.3 eV below a gap of about 2.7 eV, with 2 holes between them for every 22 atoms."]}, "run_times": {"this_property": ["r²SCAN single point with electric field gradients, 2 runs (22 atoms, spin-polarised): 30 s (500 k-points) and 38 s (686 k-points) on 16 vCPUs (AMD EPYC)."]}}